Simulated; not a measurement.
{"formula": "Nb5Se4", "space_group": "I4/m", "property": "shifts of the vibrations at Γ with pressure", "method": {"name": "harmonic modes at Γ, from force constants by perturbation theory in r²SCAN, in cells with 2% less and more volume, with the shape and atoms relaxed", "program": "The DFT code, with our own scripts for the modes and their slopes", "known_error": "In our only test on a metal, Sb, the slope was nearly twice the measured one, while in 14 insulators without moments, half of 62 measured slopes, all under 10 cm⁻¹ per GPa, were met within 0.4."}, "notes": ["A Grüneisen parameter is −d ln ν/d ln V, and a slope is that times the frequency over the bulk modulus, both at zero pressure and 0 K.", "In our tests, two codes' Grüneisen parameters differed by up to 0.15 for lines above 170 cm⁻¹, and mostly by up to 0.4 for those from 90 to 150, and none under 90 was compared. For a line near 90 cm⁻¹ that pressure softens fast, they were −5.9 and −4.4.", "The k-points can move a metal's low modes far: in our tests a denser mesh raised one by half in one metal, and made a large imaginary one real in another.", "Wavevectors q are in the reciprocal axes of the conventional cell."], "caution": "Some of these results are doubtful; see the notes after them.", "structure": {"cell": {"a": 9.942, "c": 3.45}, "sites": [["Nb", "2a", 0, 0, 0], ["Nb", "8h", 0.3048, 0.3737, 0], ["Se", "8h", 0.0589, 0.2809, 0]], "relaxed_in": "r²SCAN", "starting_structure": "a calculated one from the Materials Project"}, "values": {"highest_mode_slope_cm-1_per_GPa": 2.8, "highest_mode_gruneisen_parameter": 1.33, "least_gruneisen_parameter_of_modes_from_50_cm-1": 0.0, "modes": [{"frequency_cm-1": 98, "symmetry": "Ag", "allowed_in": "Raman", "gruneisen_parameter": 1.4, "slope_cm-1_per_GPa": 1.1, "kinetic_energy_and_motion": "Nb 70%, Se 30%"}, {"frequency_cm-1": 102, "symmetry": "Bg", "allowed_in": "Raman", "gruneisen_parameter": 0.0, "slope_cm-1_per_GPa": 0.0, "kinetic_energy_and_motion": "Se 72%, Nb 28%"}, {"frequency_cm-1": 131, "symmetry": "Eu", "allowed_in": "infrared", "gruneisen_parameter": 1.7, "slope_cm-1_per_GPa": 1.8, "kinetic_energy_and_motion": "Nb 68%, Se 32%"}, {"frequency_cm-1": 132, "symmetry": "Eg", "allowed_in": "Raman", "gruneisen_parameter": 1.0, "slope_cm-1_per_GPa": 1.1, "kinetic_energy_and_motion": "Se 65%, Nb 35%"}, {"frequency_cm-1": 152, "symmetry": "Ag", "allowed_in": "Raman", "gruneisen_parameter": 1.5, "slope_cm-1_per_GPa": 1.9, "kinetic_energy_and_motion": "Nb 70%, Se 30%"}, {"frequency_cm-1": 159, "symmetry": "Au", "allowed_in": "infrared", "gruneisen_parameter": 1.3, "slope_cm-1_per_GPa": 1.7, "kinetic_energy_and_motion": "Nb 57%, Se 43%"}, {"frequency_cm-1": 169, "symmetry": "Bu", "allowed_in": "neither Raman nor infrared", "gruneisen_parameter": 2.3, "slope_cm-1_per_GPa": 3.2, "kinetic_energy_and_motion": "Nb 58%, Se 42%"}, {"frequency_cm-1": 180, "symmetry": "Ag", "allowed_in": "Raman", "gruneisen_parameter": 1.11, "slope_cm-1_per_GPa": 1.6, "kinetic_energy_and_motion": "Se 88%; stretches Nb–Se"}, {"frequency_cm-1": 181, "symmetry": "Bg", "allowed_in": "Raman", "gruneisen_parameter": 2.01, "slope_cm-1_per_GPa": 3.0, "kinetic_energy_and_motion": "Nb 79%, Se 21%"}, {"frequency_cm-1": 187, "symmetry": "Bu", "allowed_in": "neither Raman nor infrared", "gruneisen_parameter": 0.53, "slope_cm-1_per_GPa": 0.8, "kinetic_energy_and_motion": "Se 58%, Nb 42%"}, {"frequency_cm-1": 190, "symmetry": "Eu", "allowed_in": "infrared", "gruneisen_parameter": 1.21, "slope_cm-1_per_GPa": 1.9, "kinetic_energy_and_motion": "Se 53%, Nb 47%"}, {"frequency_cm-1": 212, "symmetry": "Eg", "allowed_in": "Raman", "gruneisen_parameter": 1.45, "slope_cm-1_per_GPa": 2.5, "kinetic_energy_and_motion": "Nb 65%, Se 35%; stretches Nb–Se"}, {"frequency_cm-1": 214, "symmetry": "Bg", "allowed_in": "Raman", "gruneisen_parameter": 1.66, "slope_cm-1_per_GPa": 2.9, "kinetic_energy_and_motion": "Se 69%, Nb 31%"}, {"frequency_cm-1": 225, "symmetry": "Au", "allowed_in": "infrared", "gruneisen_parameter": 1.25, "slope_cm-1_per_GPa": 2.3, "kinetic_energy_and_motion": "Nb 83%, Se 17%"}, {"frequency_cm-1": 239, "symmetry": "Eu", "allowed_in": "infrared", "gruneisen_parameter": 1.06, "slope_cm-1_per_GPa": 2.1, "kinetic_energy_and_motion": "Nb 62%, Se 38%; stretches Nb–Se"}, {"frequency_cm-1": 240, "symmetry": "Ag", "allowed_in": "Raman", "gruneisen_parameter": 2.01, "slope_cm-1_per_GPa": 4.0, "kinetic_energy_and_motion": "Se 52%, Nb 48%; stretches Nb–Se"}, {"frequency_cm-1": 254, "symmetry": "Eu", "allowed_in": "infrared", "gruneisen_parameter": 1.59, "slope_cm-1_per_GPa": 3.3, "kinetic_energy_and_motion": "Nb 64%, Se 36%; stretches Nb–Se"}, {"frequency_cm-1": 258, "symmetry": "Bg", "allowed_in": "Raman", "gruneisen_parameter": 1.33, "slope_cm-1_per_GPa": 2.8, "kinetic_energy_and_motion": "Nb 63%, Se 37%; stretches Nb–Se"}], "bulk_modulus_GPa": 122, "percent_change_of_axes_for_1_percent_of_volume": {"a": 0.33, "c": 0.34}}, "ground_state": {"method": "r²SCAN", "program": "dft", "energy_above_hull_meV_per_atom": 12, "magnetic_order": "none"}, "notes_on_the_results": {"notes": ["If it's really a metal, free electrons largely hide the infrared lines.", "Its harmonic spectrum, by frozen waves, has a mode of 39i cm⁻¹ at q = (1/2, 0, 1/2), so the crystal may distort at 0 K, and all of this is for the undistorted structure."]}, "run_times": {"this_property": ["r²SCAN relaxation in a fixed cell, 5 runs (9 atoms, 625 k-points): from 11 s (3 steps) to 19 s (4 steps) on 16 vCPUs (AMD EPYC), summing to 73 s.", "r²SCAN DFPT Γ-point phonons with their ground state, 3 runs (9 atoms, 625 k-points): 36 to 37 min each on 16 vCPUs (AMD EPYC), summing to 1.8 h.", "Together these used 29 vCPU-hours."]}}